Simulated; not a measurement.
{"formula": "CuScOTe", "space_group": "P4/nmm", "property": "spin–orbit splittings at the band edges", "method": {"name": "r²SCAN with spin–orbit coupling", "program": "dft", "known_error": "In our tests on 11 semiconductors with no atom heavier than tellurium, r²SCAN's split-off energies were typically 5% under the measured ones (in Carrier and Wei, arXiv:cond-mat/0403409), while its gaps are usually too narrow, and its spin splittings have had only one test against measurement (Sakano et al., arXiv:1205.3005)."}, "notes": ["The bands, and so the gap, were made self-consistent with spin–orbit coupling, with no atom moved.", "The crystal has an inversion, which with time reversal keeps every level twofold, so no band's spins are split.", "Coordinates of k are in the reciprocal axes of the conventional cell.", "The remaining notes are on the crystal's structure and ground state.", "r²SCAN puts Cu's and Ag's filled d levels too high, so such a compound's gap is typically 0.6 to 1.1 eV too narrow, and can close."], "structure": {"origin_choice": 2, "cell": {"a": 3.794, "c": 9.343}, "sites": [["Cu", "2a", 0.75, 0.25, 0], ["Sc", "2c", 0.25, 0.25, 0.3984], ["O", "2b", 0.75, 0.25, 0.5], ["Te", "2c", 0.25, 0.25, 0.802]], "relaxed_in": "r²SCAN", "starting_structure": "a calculated one from the Open Quantum Materials Database"}, "values": {"r²SCAN_gap_without_the_coupling_eV": 0.76, "r²SCAN_gap_with_the_coupling_eV": 0.68, "valence_top_at": "Γ", "conduction_bottom_at": "near k = (0.5, 0.42, 0)", "valence_spin_splitting_meV": 0, "valence_spin_splitting_coefficient_α_eV_Å": 0, "conduction_spin_splitting_meV": 0, "conduction_spin_splitting_coefficient_α_eV_Å": 0}, "ground_state": {"method": "r²SCAN", "program": "dft", "energy_above_hull_meV_per_atom": 100, "magnetic_order": "none"}, "notes_on_the_results": {"notes": ["Without the coupling, neither edge is a threefold level that lies clear of the other bands, so no split-off energy is given."]}, "run_times": {"this_property": ["r²SCAN+SOC single point with band energies (8 atoms, 100 k-points, with a search for the band edges over many further k-points): 8 s on 16 vCPUs (AMD EPYC)."]}}